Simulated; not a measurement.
{"formula": "MgGa2SnAs4", "space_group": "I-42m", "property": "Pockels effect", "method": {"name": "r²SCAN perturbation theory for χ⁽²⁾, the Raman tensors and the Born charges, and r²SCAN+rVV10 finite displacements for the vibrations at Γ, in a clamped cell at 0 K and at low optical frequency", "program": "The DFT code, with our own scripts for combining those by Veithen, Gonze and Ghosez's formula", "known_error": "In our tests on three crystals whose gaps in r²SCAN are under 1.5 eV, CdSe's r was 0.9 times the measured one, GaAs's 1.4 times, and CuCl's had the wrong sign."}, "notes": ["r is in Voigt's notation, with x, y and z along a, b and c. Symmetry gives the entries that aren't listed, and all change sign in the inverted crystal.", "Each largest value is over all polarisations of the light and directions of the field. The field's sense, which isn't given, is the one that makes r positive, and its parts' signs follow that.", "A field E changes the refractive index n by −n³rE/2.", "The values leave out spin–orbit coupling.", "The remaining notes are on the crystal's structure and ground state.", "With spin–orbit coupling a gap in r²SCAN+rVV10 is usually too narrow, so it needn't be nearer the real one than the gap without."], "caution": "The crystal's structure or ground state is in some doubt; see the notes after the results.", "values": {"largest_r_pm_per_V": 3.26, "largest_n3r_pm_per_V": 119, "largest_n3r_over_the_permittivity_along_the_field_pm_per_V": 8.93, "of_the_largest_r": {"light_polarised": "at θ = 57° from z and φ = 45° from x", "field": "at θ = 50° from z and φ = 45° from x", "electrons_part_pm_per_V": 4.56, "ions_part_pm_per_V": -1.3, "clamped_permittivity_along_the_field": 13.3, "vibrations_that_give_most": [{"frequency_cm-1": 241, "part_pm_per_V": -0.59, "kinetic_energy": "50% on As and 47% on Ga"}, {"frequency_cm-1": 247, "part_pm_per_V": -0.44, "kinetic_energy": "48% on As and 45% on Ga"}, {"frequency_cm-1": 304, "part_pm_per_V": -0.24, "kinetic_energy": "74% on Mg and 25% on As"}]}, "r_pm_per_V": {"r63": -2.97, "r41": -2.73}, "electrons_parts_pm_per_V": {"r63": -4.03, "r41": -3.92}, "ions_parts_pm_per_V": {"r63": 1.05, "r41": 1.19}, "refractive_indices_for_light_polarised": {"across c": 3.304, "along c": 3.35}}, "structure": {"cell": {"a": 5.819, "c": 11.735}, "sites": [["Mg", "2a", 0, 0, 0], ["Ga", "4d", 0, 0.5, 0.25], ["Sn", "2b", 0, 0, 0.5], ["As", "8i", 0.2471, 0.2471, 0.1333]], "relaxed_in": "r²SCAN+rVV10", "starting_structure": "a calculated one from the Alexandria database"}, "ground_state": {"method": "r²SCAN+rVV10", "program": "dft", "energy_above_hull_meV_per_atom": 24, "magnetic_order": "none"}, "notes_on_the_results": {"notes": ["The electrons' response keeps r²SCAN's own gap, which is about 0.8 eV on its k-mesh, though a mesh can miss the band edges. The cell is clamped, as above its acoustic resonances, so the part that a piezoelectric strain adds is left out.", "The product n³r is largest for about the same light and field as r.", "The ratio of n³r to the clamped permittivity along the field is largest for about the same light and field as r.", "The remaining notes are on the crystal's structure and ground state.", "At its size, the gap in r²SCAN+rVV10 is typically 20 to 40% too narrow, by our tests, and can be under half the real one."]}, "run_times": {"this_property": ["r²SCAN DFPT Raman tensors and χ⁽²⁾ with their ground state (8 atoms, 4×4×4 k-mesh, 9×9×9 k-mesh for the density and further k-points of its own for the field's response): 12 min on 16 vCPUs (AMD EPYC).", "r²SCAN+rVV10 finite-difference Γ-point phonons with their ground state (8 atoms, 147 k-points): 42 s on 16 vCPUs (AMD EPYC).", "r²SCAN DFPT permittivity and Born charges with their ground state (8 atoms, 147 k-points, further k-points of its own for the field's response): 46 s on 16 vCPUs (AMD EPYC).", "Together these used 3.6 vCPU-hours."]}}